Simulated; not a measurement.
{"formula": "Ba3Lu4O9", "space_group": "R3", "property": "surface energy and band edges", "of": {"face": "(0 1 -1 5)", "terminations": ["O, with Lu at 0.17 Å and O at 0.44 Å beneath it as cut", "O, with Lu at 0.19 Å and O at 0.48 Å beneath it as cut"]}, "method": {"name": "r²SCAN on a slab", "program": "dft"}, "notes": ["The slab's two sides differ, so its energy and stress are their means, and any pair of numbers is in the order of the terminations.", "The slab is bare and stoichiometric. A learned potential (PET-OMat) chose its cut.", "The remaining notes are on the crystal's structure and ground state.", "The gap in r²SCAN is typically 20 to 30% too narrow, by our tests."], "caution": "Some of these results are doubtful; see the notes after them.", "structure": {"cell": {"a": 5.999, "c": 24.866}, "sites": [["Ba", "3a", 0, 0, 0], ["Ba", "3a", 0, 0, 0.1617], ["Ba", "3a", 0, 0, 0.5829], ["Lu", "3a", 0, 0, 0.2987], ["Lu", "3a", 0, 0, 0.4234], ["Lu", "3a", 0, 0, 0.7373], ["Lu", "3a", 0, 0, 0.8623], ["O", "9b", 0.0009, 0.5413, 0.5808], ["O", "9b", 0.0137, 0.4429, 0.0247], ["O", "9b", 0.1133, 0.7645, 0.4684]], "relaxed_in": "r²SCAN", "starting_structure": "a calculated one from the Materials Project", "slab": {"atoms": 80, "thickness_A": 18.0, "surface_cell": {"a": 6.0, "b": 12.36, "gamma": 76.0}}}, "values": {"mean_surface_energy_J_per_m2": null, "ionisation_energy_eV": null, "electron_affinity_eV": null}, "ground_state": {"method": "r²SCAN", "program": "dft", "energy_above_hull_meV_per_atom": 0, "magnetic_order": "none"}, "notes_on_the_results": {"notes": ["As cut, the slab has an electric field inside, from a polar cut or from charge that passes between its sides, and it wasn't relaxed. Another termination of this face needn't have one. Such a field tilts a slab's levels, and makes its energy depend on its thickness. So its figures are unreliable, and none is given as a value.", "The cut breaks 11.1 Ba–O (2.69 to 3.27 Å) and 8.3 Lu–O (2.16 to 2.17 Å) bonds per nm², besides 4.2 Ba–O (3.39 to 3.43 Å) contacts, for the two new faces together."], "on_the_method": {"known_error": "None applies, since it gives no value."}}, "run_times": {"this_property": ["The learned potential PET-OMat, screening and relaxations of candidate slabs, 5 runs (at most 128 atoms): from 80 s (1 face) to 10 min (14 faces) on 16 vCPUs (AMD EPYC), summing to 20 min.", "r²SCAN single point, 26 runs: from 28 s (32 atoms, 28 k-points) to 42 min (80 atoms, 50 k-points, cell with vacuum) on 16 vCPUs, summing to 2.1 h.", "r²SCAN single point, 6 runs: from 15 s (16 atoms, 48 k-points) to 76 s (32 atoms, 6 k-points, cell with vacuum) on 4 vCPUs (AMD EPYC), summing to 2.9 min.", "r²SCAN single point (160 atoms, 25 k-points, cell with vacuum): 38 min on 32 vCPUs (AMD EPYC).", "r²SCAN relaxation in a fixed cell, 8 runs (cell with vacuum): from 2.2 min (32 atoms, 6 k-points, 6 steps) to 2.4 h (160 atoms, 4 k-points, 9 steps) on 16 vCPUs, summing to 3.8 h.", "r²SCAN single point with band energies, 4 runs (cell with vacuum): from 3.6 min (48 atoms, 12 k-points, bands at 29 k-points) to 43 min (160 atoms, 4 k-points, bands at 14 k-points) on 16 vCPUs (AMD EPYC), summing to 71 min.", "r²SCAN single point with band energies, 2 runs (16 atoms, bands at 1 k-point): 6 s (25 k-points) and 21 s (32 k-points) on 4 vCPUs (AMD EPYC).", "HSE06 single point with band energies (16 atoms, 25 k-points, bands at 2 k-points): 92 s on 16 vCPUs (Intel Xeon).", "HSE06 single point, 3 runs (6 k-points, cell with vacuum): from 12 min (32 atoms) to 39 min (48 atoms) on 16 vCPUs (AMD EPYC), summing to 71 min.", "Together these used 159 vCPU-hours.", "These runs were for 9 cuts of its faces together."]}}